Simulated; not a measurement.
{"formula": "Ca3Pd2Ga2", "space_group": "Pbcm", "property": "relaxed structure and formation energy", "method": {"name": "r²SCAN", "program": "dft", "known_error": "On alloys and other crystals with few anions or none in our tests, it missed measured formation enthalpies by 0.05 eV per atom and volumes by 1.5% on average. Its competing phases and elements may have used one too. Put on one zero, their energies agreed within 0.13 meV per atom in nine of ten, but about one magnetic run in fifty ended in another state."}, "notes": ["A learned potential took the relaxation's first steps, and DFT finished it. No distortion of lower symmetry was looked for, except any that an order of spins or orbitals brings, so the crystal may be unstable against one.", "The hull is built from a list of measured and predicted phases of these elements, in the same method. Most of those were relaxed by a learned potential and then loosely by DFT, which in a few left the potential's cell as it was.", "In our tests the cohesive energies of 22 transition metals missed by 0.4 eV per atom on average, and a compound carries its elements' errors in proportion.", "The states at the Fermi level are averaged over about 0.1 eV.", "A label such as Ca1 counts that element's sites, in the structure's order.", "Our list of phases has no other structure of this formula, so none was compared."], "structure": {"cell": {"a": 5.777, "b": 7.904, "c": 13.84}, "sites": [["Ca", "4d", 0.1365, 0.2436, 0.25], ["Ca", "8e", 0.3591, 0.6064, 0.5992], ["Pd", "8e", 0.1323, 0.5321, 0.0916], ["Ga", "4c", 0.1276, 0.25, 0], ["Ga", "4d", 0.3506, 0.5937, 0.25]], "relaxed_in": "r²SCAN", "before_relaxation": {"source": "a calculated one from the Materials Project", "space_group": "Pbcm", "cell": {"a": 5.797, "b": 7.893, "c": 13.838}, "sites": [["Ca", "4d", 0.1359, 0.244, 0.25], ["Ca", "8e", 0.3592, 0.6061, 0.5991], ["Pd", "8e", 0.1327, 0.5322, 0.0917], ["Ga", "4c", 0.1277, 0.25, 0], ["Ga", "4d", 0.3502, 0.5938, 0.25]]}}, "values": {"formation_energy_eV_per_atom": -0.744, "energy_above_hull_meV_per_atom": 0, "cohesive_energy_eV_per_atom": 3.62, "band_gap_eV": 0.0, "states_at_fermi_level_per_eV_per_atom": 0.41, "unenhanced_sommerfeld_coefficient_mJ_per_K2_per_mol_of_atoms": 0.97, "density_g_per_cm3": 4.97, "volume_Å3_per_atom": 22.57, "magnetic_order": "none", "dimensions_of_bonding": 3, "is_polar": false, "nearest_neighbours_Å": {"Pd–Ga": 2.57, "Ca–Pd": 3.01, "Ca–Ga": 3.03}, "neighbours": {"Ca1": "5 Ga at 3.03 to 3.46 Å, 4 Pd at 3.16 Å and 6 Ca (2 at 3.70, 2 at 3.74 and 2 at 3.77 Å)", "Ca2": "4 Pd (1 at 3.01, 1 at 3.04 and 2 at 3.14 Å), 5 Ga at 3.11 to 3.46 Å and 5 Ca at 3.56 to 3.77 Å", "Pd": "3 Ga (1 at 2.57, 1 at 2.58 and 1 at 2.61 Å), 1 Pd at 3.00 Å and 6 Ca at 3.01 to 3.16 Å", "Ga1": "4 Pd (2 at 2.57 and 2 at 2.61 Å) and 8 Ca (2 at 3.33, 2 at 3.41 and 4 at 3.46 Å) [distorted icosahedron]", "Ga2": "2 Pd at 2.58 Å (117° apart) and 7 Ca at 3.03 to 3.19 Å"}, "lowest_mixture_of_other_formulas": [{"formula": "Ca2Pd2Ga", "space_group": "C2/c", "share_of_atoms": 0.714, "formation_energy_eV_per_atom": -0.8, "structure_is_from": "the Materials Project"}, {"formula": "CaGa", "space_group": "Cmcm", "share_of_atoms": 0.286, "formation_energy_eV_per_atom": -0.534, "structure_is_from": "the Materials Project"}], "energy_above_that_mixture_meV_per_atom": -20}, "notes_on_the_results": {"notes": ["The formation energy is relative to fcc Ca, fcc Pd (ferromagnetic in r²SCAN, unlike the real metal; the moments lower it by about 10 meV per atom) and α-Ga.", "The relaxed crystal is itself among the listed phases, one from the Materials Project, and the Materials Project or the COD lists a sample in its space group.", "No moments survive from a start with parallel spins."]}, "run_times": {"relaxation_and_ground_state": ["The learned potential PET-MAD, first guess at the structure, which DFT may not use (28 atoms): 13 s on 4 vCPUs (AMD EPYC).", "r²SCAN single point (28 atoms, 18 k-points, spin-polarised): 65 s on 4 vCPUs (AMD EPYC).", "r²SCAN single point, 3 runs (28 atoms): from 12 s (60 k-points, light settings) to 35 s (140 k-points) on 16 vCPUs (AMD EPYC), summing to 71 s.", "r²SCAN relaxation (28 atoms, 60 k-points, 5 steps): 38 s on 16 vCPUs (AMD EPYC).", "r²SCAN single point with band energies (28 atoms, 105 k-points, bands at 88 k-points): 46 s on 16 vCPUs (AMD EPYC).", "Together these used 47 vCPU-minutes."]}}